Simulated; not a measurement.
{"formula": "Be2GeSiP4", "space_group": "I-4", "property": "lattice thermal conductivity", "of": {"temperature_K": 300}, "method": {"name": "the phonons' Boltzmann equation with three-phonon, four-phonon and isotope scattering, and wave-like tunnelling between branches, on forces from r²SCAN", "program": "The DFT code, phono3py 4.13 and FourPhonon 1.3, with our own scripts for the force constants", "known_error": "In our test of r²SCAN near 300 K on 44 crystals that are bonded in three dimensions, it lay typically 13% above single crystals' measured values and 50% above polycrystals', and one in ten was off by a factor of 2."}, "notes": ["Ge and Si are ordered here on sites with like surroundings, over which a real sample may mix them at random. The conductivity is the ordered model's. Scattering by disorder is left out, so the disordered alloy's may be several times lower, above all where it mixes unlike masses.", "The conductivity is a mean over directions, for the perfect lattice as it is at 0 K, whether or not that survives to this temperature.", "The force constants were fitted to the forces in 178 randomly displaced supercells, with Born charges found by perturbation theory with r²SCAN.", "The strongest bonds set the cubic forces' share, which says little of a loosely held atom.", "The carriers' medians are weighted by the heat that each mode carries, and that of the free path needn't be the product of the other two. These medians follow whichever modes still carry the heat, so more scattering can raise them.", "Branches are counted from the lowest at each wavevector.", "The phonons' mesh has 1,210 wavevectors, and a listed mode's share of the heat is that of all its equivalent wavevectors together. The modes nearest Γ also stand for the longer waves that the mesh misses, so their shares, and those of the lowest frequencies, depend on the mesh.", "The grains' walls are taken to scatter every phonon. The values by axis within one grain have the bulk crystal's tunnelling.", "Wavevectors q are in the reciprocal axes of the conventional cell."], "structure": {"cell": {"a": 5.152, "c": 10.293}, "sites": [["Be", "2a", 0, 0, 0], ["Be", "2c", 0, 0.5, 0.25], ["Ge", "2b", 0, 0, 0.5], ["Si", "2d", 0, 0.5, 0.75], ["P", "8g", 0.2306, 0.2437, 0.1274]], "relaxed_in": "r²SCAN", "starting_structure": "a calculated one from the Open Quantum Materials Database"}, "values": {"conductivity_W_per_m_K": 76, "conductivity_by_axis_W_per_m_K": {"a": 78, "b": 78, "c": 73}, "isotopically_pure_conductivity_W_per_m_K": 85, "conductivity_in_100_nm_grains_W_per_m_K": 18, "conductivity_by_axis_within_one_100_nm_grain_W_per_m_K": {"a": 19, "b": 19, "c": 16}, "frequency_below_which_heat_is_carried_in_100_nm_grains_cm-1": {"50%": 124, "90%": 268}, "percent_of_heat_by_the_lowest_three_branches_in_100_nm_grains": 58, "lattice_thermal_diffusivity_mm2_per_s": 41, "isochoric_heat_capacity_MJ_per_m3_K": 1.86, "heat_carriers": {"median_free_path_nm": 620, "median_speed_km_per_s": 4.1, "median_lifetime_ps": 120, "percent_of_heat_capacity_that_carries_half_the_heat": 0.7}, "frequency_below_which_heat_is_carried_cm-1": {"50%": 70, "90%": 174}, "percent_of_heat_by_frequency_cm-1": {"0 to 50": 34, "50 to 75": 23, "75 to 100": 17, "100 to 125": 12, "125 to 150": 3, "150 to 175": 2, "175 to 200": 3, "200 to 225": 2, "over 225": 5}, "percent_of_heat_by_branch": {"1": 42, "2": 22, "3": 23, "4": 2, "5": 2, "6": 2, "7 to 24": 7}, "modes_that_carry_the_most_heat": [{"branch": 1, "at": "q = (1/11, 0, 1/5)", "equivalent_wavevectors": 8, "frequency_cm-1": 37, "speed_km_per_s": 4.1, "lifetime_ps": 1300, "percent_of_heat": 9.2}, {"branch": 3, "at": "q = (1/11, 0, 0)", "equivalent_wavevectors": 4, "frequency_cm-1": 44, "speed_km_per_s": 7.4, "lifetime_ps": 580, "percent_of_heat": 7.4}, {"branch": 1, "at": "q = (1/11, 1/11, 0)", "equivalent_wavevectors": 4, "frequency_cm-1": 35, "speed_km_per_s": 4.1, "lifetime_ps": 1300, "percent_of_heat": 4.5}, {"branch": 3, "at": "q = (0, 0, 1/5)", "equivalent_wavevectors": 2, "frequency_cm-1": 49, "speed_km_per_s": 7.4, "lifetime_ps": 400, "percent_of_heat": 2.9}, {"branch": 3, "at": "q = (1/11, 0, 1/5)", "equivalent_wavevectors": 8, "frequency_cm-1": 70, "speed_km_per_s": 7.5, "lifetime_ps": 120, "percent_of_heat": 2.8}, {"branch": 3, "at": "q = (1/11, 1/11, 0)", "equivalent_wavevectors": 4, "frequency_cm-1": 67, "speed_km_per_s": 7.6, "lifetime_ps": 180, "percent_of_heat": 2.1}, {"branch": 1, "at": "q = (1/11, 0, 0)", "equivalent_wavevectors": 4, "frequency_cm-1": 31, "speed_km_per_s": 5.2, "lifetime_ps": 300, "percent_of_heat": 1.9}, {"branch": 2, "at": "q = (1/11, 1/11, 1/5)", "equivalent_wavevectors": 8, "frequency_cm-1": 47, "speed_km_per_s": 4.2, "lifetime_ps": 260, "percent_of_heat": 1.7}], "heat_capacity_weighted_anharmonic_linewidth_percent_of_frequency": 0.25, "cubic_forces_at_classical_thermal_displacements_percent_of_harmonic": 14, "four_phonon_percent_of_heat_carrying_phonons_scattering": 5, "tunnelling_percent_of_conductivity": 0}, "ground_state": {"method": "r²SCAN", "program": "dft", "energy_above_hull_meV_per_atom": 0, "magnetic_order": "none"}, "notes_on_the_results": {"notes": ["The conductivity would be 5% higher without four-phonon scattering, and 1% lower in the relaxation-time approximation.", "Our own correction for the longest sound waves, which phono3py's mesh samples poorly, gives 15% of the conductivity.", "By the fitted force constants, the lowest optical mode at Γ is 168 cm⁻¹, moving the atoms mostly perpendicular to c, with 44% of its kinetic energy on P, 35% on Ge and 16% on Si; and the lowest mode of the waves that double the cell, at q = (1/2, 1/2, 0), is 112 cm⁻¹, moving the atoms mostly perpendicular to c, with 61% of its kinetic energy on Ge and 35% on P.", "A separate calculation of its harmonic spectrum, by frozen waves, found no imaginary mode at its own wavevectors.", "The remaining notes are on the crystal's structure and ground state.", "At its size, the gap in r²SCAN is typically 20 to 40% too narrow, by our tests, and can be under half the real one."]}, "run_times": {"this_property": ["Drawing of randomly displaced supercells: 2 s on 4 vCPUs (AMD EPYC).", "r²SCAN single point, 70 runs: from 6 s (40 atoms, 12 k-points) to 13 s (40 atoms, 16 k-points) on 16 vCPUs (AMD EPYC), summing to 10 min.", "r²SCAN single point, 112 runs: from 10 s (24 atoms, 16 k-points) to 54 s (40 atoms, 9 k-points) on 4 vCPUs, summing to 31 min.", "r²SCAN DFPT permittivity and Born charges with their ground state (8 atoms, 128 k-points, 432-point k-mesh for the density and further k-points of its own for the field's response): 26 s on 16 vCPUs (AMD EPYC).", "phono3py and FourPhonon, phonon Boltzmann transport with three-phonon scattering and randomly sampled four-phonon processes, after a fit of force constants to given forces (8 atoms, 1,210 three-phonon q-points): 4.3 min on 16 vCPUs (AMD EPYC).", "Together these used 6.0 vCPU-hours."]}}